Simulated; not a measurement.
{"formula": "Ca2V(HPO4)2(PO4)·H2O", "space_group": "C2/c", "property": "surface energy and band edges", "of": {"face": "(0 1 0)", "termination": "2 Ca, with 2 O at 0.61 Å beneath it as cut"}, "method": {"name": "r²SCAN+U (U = 1 eV on V) on a slab", "program": "dft"}, "notes": ["The cut breaks 25.5 Ca–O (2.26 to 2.72 Å) bonds per nm², for the two new faces together.", "In the slab, the orbitals that have a U started from the crystal's own filling. The free atoms were slightly shaken. The outer ions' other fillings weren't searched, and one may lie lower.", "The slab is bare and stoichiometric. A learned potential (PET-OMat) chose its cut and starting positions, from which r²SCAN+U relaxed it.", "The remaining notes are on the crystal's structure and ground state.", "In our tests on oxides, the gap in r²SCAN with a U missed measured ones by 0.5 eV on average, and was about as often too wide as too narrow.", "r²SCAN+U can choose the wrong magnetic order, or give one to a crystal that really has none."], "caution": "Some of these results are doubtful; see the notes after them.", "values": {"surface_energy_J_per_m2": null, "ionisation_energy_eV": null, "electron_affinity_eV": null}, "structure": {"cell": {"a": 7.499, "b": 15.507, "c": 9.109, "beta": 113.15}, "sites": [["Ca", "8f", 0.2277, 0.0089, 0.937], ["V", "4c", 0.25, 0.25, 0], ["H", "8f", 0.0785, 0.1362, 0.2115], ["H", "8f", 0.1156, 0.3052, 0.4521], ["P", "4e", 0, 0.6035, 0.25], ["P", "8f", 0.1714, 0.1515, 0.6507], ["O", "4e", 0, 0.0998, 0.25], ["O", "8f", 0.0396, 0.2238, 0.5524], ["O", "8f", 0.0357, 0.452, 0.6272], ["O", "8f", 0.0874, 0.0606, 0.6194], ["O", "8f", 0.1571, 0.3558, 0.4083], ["O", "8f", 0.1869, 0.3433, 0.8416], ["O", "8f", 0.2524, 0.334, 0.1683]], "relaxed_in": "r²SCAN+U (U = 1 eV on V)", "starting_structure": "a measured one from the Crystallography Open Database", "slab": {"atoms": 92, "thickness_A": 15.5, "surface_cell": {"a": 7.5, "b": 9.11, "gamma": 66.9}}}, "ground_state": {"method": "r²SCAN+U", "program": "dft", "energy_above_hull_meV_per_atom": 6, "magnetic_order": "ferromagnetic", "kind_of_order_is_decided_in_this_method": false}, "notes_on_the_results": {"notes": ["The slab, or the cell that it's set against, may not have kept the crystal's state of spins and orbitals. So its figures are unreliable, and none is given as a value.", "The remaining notes are on the crystal's structure and ground state.", "The magnetic order is undecided, since the lowest states are too close to rank with confidence."], "on_the_method": {"known_error": "None applies, since it gives no value."}}, "run_times": {"this_property": ["The learned potential PET-OMat, first guess at the structure, which DFT may not use (46 atoms): 19 s on 4 vCPUs (AMD EPYC).", "The learned potential PET-OMat, screening and relaxations of candidate slabs, 6 runs: from 10 s (at most 96 atoms) to 16 min (at most 200 atoms, 7 faces) on 16 vCPUs, summing to 44 min.", "r²SCAN+U relaxation in a fixed cell, 8 runs (spin-polarised): from 59 s (46 atoms, 36 k-points, 7 steps) to 16 min (230 atoms, 3 k-points, cell with vacuum, 14 steps) on 16 vCPUs, summing to 36 min.", "r²SCAN+U single point, 12 runs (spin-polarised): from 14 s (46 atoms, 36 k-points) to 14 min (138 atoms, 40 k-points, cell with vacuum) on 16 vCPUs, summing to 44 min.", "r²SCAN+U single point with band energies, 2 runs (spin-polarised): 17 s (46 atoms, 20 k-points, bands at 1 k-point) and 15 min (230 atoms, 6 k-points, bands at 17 k-points, cell with vacuum) on 16 vCPUs.", "HSE06 single point (46 atoms, 20 k-points, spin-polarised): 73 s on 16 vCPUs (AMD EPYC).", "Together these used 38 vCPU-hours.", "These runs were for 5 cuts of its faces together."]}}